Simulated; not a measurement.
{"formula": "RbAg5F8", "space_group": "C2/m", "property": "orbital make-up of the electronic states", "method": {"name": "r²SCAN, with Löwdin's projections of the states", "program": "our DFT code", "known_error": "In our tests on 61 crystals, our DFT code and VASP agreed within 0.05 eV on a centre and 1 point on a share nine times in ten, but another choice of orbitals often changes a share by 10 to 60% of itself, and typically moves a centre by 0.1 eV, or by 0.3 for an early metal's d and 0.7 for a metal's p."}, "notes": ["Our DFT code projects the states on free atoms' orbitals, made orthogonal by Löwdin's method, and our own script averages over energy, so counts and shares are approximate.", "A shell's centre is the mean energy of the middle 80% of its filled states, over all its element's atoms, and its marks are the means around their 10% and 90% points. Its count includes its share of the bonds, so a formally empty shell has one too.", "What a shell has below the lowest energy that is counted, as in the 2s bands of N, O and F, is left out, so its count can be short.", "Energies are from the Fermi level, and states are counted down to −12 eV, or −17 for Rb 4p. A shell may have gaps between its marks, so its centre is a mean and needn't be a level. Weight in a distant band can pull a mark far out, and the centre too.", "Densities of states are of both spins, and are converged to about 5%, except beside narrow peaks and in dips. Those at the Fermi level are averaged over about 0.1 eV, so beside a steep edge they take in its tail.", "The empty d shell of Rb isn't projected on, though those of Ca, Sr and Ba are. So the other atoms' figures take in part of that weight, and can read up to about a fifth higher than they would beside one of those three.", "The rest of the states lies in shells that aren't named, such as most elements' outer s, or in no orbital, as between the atoms. Most metals' empty p shells aren't projected on, so their neighbours' counts and shares take in part of that weight.", "These states are calculated without spin–orbit coupling, which would split Rb 4p.", "The remaining notes are on the crystal's structure and ground state.", "Without a U, r²SCAN can turn an insulating oxide or halide with moments into a metal.", "r²SCAN can give a metal moments that are too large, or that the real one lacks, and can choose the wrong order."], "caution": "The crystal's structure or ground state is in some doubt; see the notes after the results.", "structure": {"cell": {"a": 14.942, "b": 3.555, "c": 8.613, "beta": 110.06}, "sites": [["Rb", "2a", 0, 0, 0], ["Ag", "2d", 0, 0.5, 0.5], ["Ag", "4i", 0.1503, 0, 0.4352], ["Ag", "4i", 0.1997, 0, 0.8265], ["F", "4i", 0.0514, 0, 0.6772], ["F", "4i", 0.3033, 0, 0.3757], ["F", "4i", 0.3382, 0, 0.0152], ["F", "4i", 0.3965, 0, 0.7235]], "relaxed_in": "r²SCAN", "starting_structure": "a calculated one from the Alexandria database"}, "values": {"filled_shells": {"Rb 4p": {"electrons_per_atom": 6.0, "centre_eV": -9.17, "lower_mark_eV": -9.5, "upper_mark_eV": -8.9}, "Ag 4d": {"electrons_per_atom": 9.7, "centre_eV": -2.16, "lower_mark_eV": -4.6, "upper_mark_eV": -0.9}, "F 2p": {"electrons_per_atom": 5.7, "centre_eV": -3.82, "lower_mark_eV": -5.3, "upper_mark_eV": -1.3}}, "states_at_the_fermi_level_per_eV_per_atom": 0.37, "mean_states_per_eV_per_atom_in_ranges_from_the_fermi_level": {"−1.5 to 0 eV": 0.86, "−0.3 to 0 eV": 0.22, "0 to 0.3 eV": 0.48, "0 to 1.5 eV": 0.096}, "shares_at_the_fermi_level_percent": {"Ag 4d": 64, "F 2p": 34, "the rest": 2}, "states_at_the_fermi_level_per_eV_per_atom_of_its_element": {"Ag 4d": 0.66, "F 2p": 0.22}}, "ground_state": {"method": "r²SCAN", "program": "our DFT code", "energy_above_hull_meV_per_atom": 59, "magnetic_order": "ferromagnetic", "kind_of_order_is_decided_in_this_method": false}, "notes_on_the_results": {"notes": ["Within 1.5 eV of the Fermi level the density of states, per eV and atom and averaged over about 0.1 eV, is highest (1.42) at −1.10 eV. It stays above half of that from −2.53 to −0.83 eV, which reaches beyond those 1.5 eV. Within 1.5 eV of the Fermi level it is lowest (0.000) at +1.00 eV.", "The remaining notes are on the crystal's structure and ground state.", "The magnetic order is undecided, since the lowest states are too close to rank with confidence.", "The ground state's Fermi level lies about 0.3 eV below a gap of about 1.4 eV, with 2 holes between them for every 14 atoms."]}, "run_times": {"this_property": ["Our DFT code, r²SCAN single point with density of states (14 atoms, 500 k-points, 2,888-point k-mesh for the density of states, spin-polarised): 5.6 min on 16 vCPUs (Intel Xeon)."]}}